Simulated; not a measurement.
{"formula": "Gd5Sn3", "space_group": "P6_3/mcm", "property": "magnetic moments under pressure", "method": {"name": "r²SCAN, from cells of slightly less and more volume with the shape and atoms relaxed, at 0 K", "program": "dft", "known_error": "In our tests of r²SCAN on three strongly magnetic metals, the net moment's fall with pressure was within 12% of the measured one in two of them, but three times too small in YFe₂, and in 29 crystals whose d ln m/d ln V was 1 or more, another meta-GGA found no magnetic order in half, and typically differed by a factor of two in the rest."}, "notes": ["The values leave out spin–orbit coupling.", "The remaining notes are on the crystal's structure and ground state.", "r²SCAN can choose the wrong magnetic order in a metal."], "caution": "The crystal's structure or ground state is in some doubt; see the notes after the results.", "values": {"log_moment_slope_with_log_volume": 0.03, "hydrostatic_bulk_modulus_GPa": 59.2}, "structure": {"cell": {"a": 9.147, "c": 6.561}, "sites": [["Gd", "4d", "1/3", "2/3", 0], ["Gd", "6g", 0.2599, 0, 0.25], ["Sn", "6g", 0.616, 0, 0.25]], "relaxed_in": "r²SCAN", "starting_structure": "a calculated one from the Open Quantum Materials Database"}, "ground_state": {"method": "r²SCAN", "program": "dft", "energy_above_hull_meV_per_atom": 20, "magnetic_order": "ferromagnetic"}, "notes_on_the_results": {"notes": ["With 2% less and more volume (steps of 0.02 in ln V), and the shape and atoms relaxed, in the same magnetic order, the pressure changes by +1.23 and −1.14 GPa, which is a bulk modulus of 59.2 GPa. Each 1% of volume changes a by 0.27% and c by 0.45%.", "The integral of the spin density's size, which is 4.92 μB per atom, changes by −0.05% when squeezed and by +0.05% when stretched, so d ln m/d ln V is 0.03. The net moment changes by −0.001 and +0.001 μB per formula unit.", "The remaining notes are on the crystal's structure and ground state.", "The crystal lies 20 meV per atom above another structure of this formula, one built by analogy with a form of Ce₅Sn₃, in space group I4/mcm."]}, "run_times": {"this_property": ["r²SCAN relaxation in a fixed cell, 5 runs (16 atoms, 288 k-points, spin-polarised): from 52 s (1 step) to 79 s (3 steps) on 16 vCPUs (AMD EPYC), summing to 5.4 min."]}}